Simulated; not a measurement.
{"material": "amorphous Si₇₃Al₂₇ oxynitride with 63% N", "nominal_atomic_percent": {"Al": 11.17, "N": 36.95, "O": 21.7, "Si": 30.19}, "how_its_cells_were_made": "The learned potential PET-MAD-S 1.6 cooled 6 melts of about 100 atoms (starting temperature 3900 to 4200 K) at 86 to 93 K/ps, with its pressure corrected to DFT's, to 45% of their starting temperature, and then to 300 K in a few ps. VASP, in r²SCAN+rVV10 without spin, then relaxed each glass's atoms and volume at 0 K. Springs kept the hot anions from pairing. So fast a quench leaves more disorder than a real glass has, and the composition may really crystallise or unmix.", "cell": "Number 1 of 6. One cell's values scatter about the glass's.", "atoms_in_the_cell": {"Al": 11, "N": 37, "O": 21, "Si": 30}, "structure": {"method": "A learned potential's quench, last relaxed in r²SCAN+rVV10 by our DFT code.", "cubic_cell_side_angstrom": 10.24, "positions_angstrom": {"Al": [[7.9, 3.81, 4.99], [0.04, 0.45, 0.03], [1.24, 6.95, 3.44], [5.7, 6.75, 9.06], [3.48, 3.33, 2.29], [9.36, 4.82, 3.02], [7.99, 8.19, 8.3], [5.68, 9.67, 9.51], [3.84, 5.1, 5.3], [6.09, 4.08, 1.96], [7.98, 5.15, 0.26]], "N": [[9.71, 4.07, 4.69], [4.08, 1.46, 4.46], [9.37, 8.22, 6.91], [1.22, 1.4, 9.2], [7.39, 3.22, 0.92], [9.56, 9.26, 4.02], [1.06, 7.2, 5.27], [3.88, 6.43, 9.19], [4.38, 7.35, 2.12], [2.24, 4.25, 5.97], [4.23, 4.56, 1.05], [0.32, 0.09, 6.83], [7.39, 4.68, 3.38], [5.32, 0.89, 6.76], [8.67, 1.17, 0.37], [1.9, 5.77, 2.09], [3.31, 3.42, 8.81], [0.92, 4.22, 9.75], [0.2, 2.99, 7.26], [6.73, 2.42, 5.0], [1.35, 0.92, 4.01], [9.44, 5.32, 1.28], [7.16, 7.61, 2.94], [5.93, 4.78, 9.05], [2.65, 1.54, 6.79], [10.18, 5.45, 7.1], [4.22, 9.25, 8.46], [6.63, 7.21, 7.6], [9.96, 9.12, 9.35], [3.05, 9.45, 5.78], [8.24, 6.58, 5.31], [4.66, 3.66, 6.31], [1.88, 8.56, 2.84], [7.24, 2.22, 8.24], [6.14, 8.13, 0.08], [1.9, 8.03, 7.81], [7.93, 0.29, 5.8]], "O": [[5.87, 6.11, 5.07], [2.12, 3.19, 3.34], [2.33, 2.42, 1.12], [0.66, 0.53, 1.77], [4.0, 10.13, 2.14], [8.52, 4.38, 8.91], [3.61, 6.74, 5.92], [9.73, 6.69, 3.3], [5.89, 0.98, 0.01], [10.07, 2.91, 2.14], [7.29, 4.57, 6.63], [0.83, 6.88, 10.18], [9.32, 8.47, 1.51], [8.49, 6.97, 9.6], [5.06, 2.44, 2.35], [4.08, 4.92, 3.47], [2.79, 8.65, 0.28], [8.38, 1.52, 3.17], [6.25, 0.2, 3.45], [6.52, 5.8, 1.19], [7.17, 9.82, 8.32]], "Si": [[3.14, 7.98, 9.05], [8.63, 2.2, 1.7], [7.04, 3.91, 8.13], [4.86, 0.93, 3.04], [6.97, 0.81, 7.22], [0.78, 5.45, 0.76], [2.44, 7.8, 6.13], [0.99, 1.5, 7.51], [3.93, 10.19, 7.11], [9.83, 6.75, 6.07], [2.65, 0.77, 5.11], [7.23, 1.84, 9.99], [3.61, 5.8, 2.11], [9.36, 9.63, 5.77], [6.92, 6.25, 6.35], [1.97, 2.82, 9.78], [5.17, 2.22, 5.61], [10.12, 4.32, 8.36], [9.73, 7.75, 0.09], [4.24, 4.75, 9.52], [8.83, 8.04, 2.99], [0.56, 4.16, 5.98], [7.13, 6.25, 4.0], [7.37, 1.02, 4.32], [6.07, 7.38, 1.56], [0.79, 9.8, 3.18], [1.22, 2.07, 2.62], [3.17, 3.29, 7.05], [0.47, 8.92, 7.85], [3.26, 8.68, 1.84]]}}, "density": {"method": "The volume that VASP's r²SCAN+rVV10 gave after the learned potential's quench.", "known_error": "It was 4% from the measured density (root mean square) in 45 oxide glasses and dense films.", "g_per_cm3": 3.08}, "thermal_conductivity": {"method": "Calculated by the harmonic theory of Allen and Feldman, in r²SCAN+rVV10 without spin, by our plane-wave PAW DFT code. That relaxed the cell's atoms again at its volume, to 0.003 eV/Å, and found its force constants by perturbation theory, at 500 eV and Γ. They were interpolated to 4×4×4 wavevectors, with the long-ranged forces of the Born charges. A mode's diffusivity sums its couplings to the others by the heat flux, and we gave that sum's delta function a Gaussian's standard deviation of 1.8 meV, which is four spacings of the lower half of the modes. The modes have Bose–Einstein statistics, and the structure is frozen at every temperature. Anharmonicity, the long free paths of sound waves, any electrons' heat and a film's interfaces are left out.", "known_error": "It usually reads low, and it failed its check on films. For about 55 bulk oxide glasses at room temperature, it gave a median 0.8 of the measured value, and 0.65 to 1.1 for eight in ten. About a quarter of those were measured as diffusivities, which we multiplied by our own heat capacities. For 19 oxide and nitride films the median was 0.8 too, but that range was 0.5 to 1.6, and it predicted the changes between one laboratory's films no better than assuming none. In–Zn and In–Ga–Zn oxides read 0.45 to 0.75, and no oxide of Hf or Zr could be checked. Other temperatures are nearly unchecked, and the cold values can be much lower still, as Si₃N₄'s was at 100 K.", "cautions": ["Some of these results are doubtful; see the notes after them."], "at_300_k_w_per_m_k": 1.42, "along_x_y_and_z_at_300_k_w_per_m_k": [1.37, 1.31, 1.59], "by_temperature_w_per_m_k": {"100 K": 0.508, "150 K": 0.834, "200 K": 1.09, "250 K": 1.28, "300 K": 1.42, "400 K": 1.61, "500 K": 1.73, "600 K": 1.8}, "notes_on_the_results": {"cautions": ["In this cell, halving or doubling the Gaussian changes the value at 100 K by 16%."]}}, "dielectric_response": {"method": "Perturbation theory in r²SCAN+rVV10 by our DFT code, on a shifted 2×2×2 mesh, with the ions' part from the harmonic modes at Γ. One soft mode can dominate that part in a cell.", "known_error": "These weren't themselves checked against measurements. In 356 oxide cells both constants were a median 2% above those of a method in VASP, whose static constant erred by about 25% against measured oxides. That one was 1.6 to 1.8 times too high for five of nine films with much La or Zr, and only 0.4 to 0.6 of the four highest measured constants, those of Nb₂O₅, SrTa₂O₆, LaLuO₃ and a bismuth borate.", "electronic_dielectric_constant": 3.62, "static_dielectric_constant": 8.41, "mean_born_charges_e": {"Al": 2.91, "N": -2.35, "O": -2.02, "Si": 3.25}}, "run_times": ["r²SCAN+rVV10 relaxation, perturbation theory with a field and Allen–Feldman sums in our DFT code (99 atoms): 330 s on 16 vCPUs (AMD EPYC)."]}